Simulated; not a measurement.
{"series": "Wet etching by H₃PO₄, with 1 further water molecule: SiF₃ bound to N", "what_changes": "the group that leaves", "about": "These values are gathered from the members' own records, and the series may have further members that aren't given here. A pair of members is compared in the methods that have both. The methods disagree on it if two put it in opposite orders, each by more than any stated margin, and it's otherwise too close to tell if one is within that margin. Signs are counted likewise. A percentage is null where the mean size is within the margin. Agreement between methods doesn't show that they're right.", "quantities": [{"quantity": "the free-energy barrier at 25 °C, in kJ/mol, as the largest rise from the separate reactants, their complex or an intermediate", "methods_and_checks": ["Each cluster is a free molecule, whose name gives the bond that breaks after a dash, or as atoms 1 and 2 of its SMILES, and one step's rate isn't a film's etch rate. The functionals' values are def2-TZVPD single points by PySCF 2.15.1, in SMD water unless another continuum is named, on B3LYP-D4's structures, which a learned potential proposed, and with B3LYP-D4's vibrations. Any CCSD(T) is Psi4 1.11's DLPNO, with MP2's correction to the basis limit and ωB97M-V's solvation. The separate reactants are the cluster alone, and the etchant with its waters, each at 1 mol/L but for water, which is pure. Every method's barrier is along the path whose top is the lowest found by ωB97M-V, though it may start from a minimum beside that path, and every method's highest free energy is on that same path, which needn't be the lowest by the other methods. These calculations missed their check against measurements. ωB97M-V's barriers are 13 kJ/mol (17%) off on average for molecules in water, and order 49 of 53 clearly different pairs rightly, but its differences are about as far off as the measured ones are large. Against films' etch rates it's 27 kJ/mol (30%) off for Si, Ge and their compounds, and 44 (54%) too low for metals' oxides. It orders only 24 of 35 clear pairs of films rightly, and wrongly makes nitride faster than silica in dilute HF, and Ge slower than Si in H₂O₂."], "members": [{"member": "SiF₃–NHSiH₃", "note": "Associative.", "ωB97M-V": 50.5, "PBE0-D3(BJ)": 48.2, "r²SCAN-D4": 47.6, "LC-ωPBE-D3(BJ)": 54.6, "ωB97M-V in C-PCM": 45.1}, {"member": "SiF₃–N(SiH₃)₂", "note": "Associative.", "ωB97M-V": 42.6, "PBE0-D3(BJ)": 38.7, "r²SCAN-D4": 32.2, "LC-ωPBE-D3(BJ)": 36.3, "ωB97M-V in C-PCM": 47.1}]}, {"quantity": "the path's highest free energy above the separate reactants at 25 °C, in kJ/mol", "methods_and_checks": ["Each cluster is a free molecule, whose name gives the bond that breaks after a dash, or as atoms 1 and 2 of its SMILES, and one step's rate isn't a film's etch rate. The functionals' values are def2-TZVPD single points by PySCF 2.15.1, in SMD water unless another continuum is named, on B3LYP-D4's structures, which a learned potential proposed, and with B3LYP-D4's vibrations. Any CCSD(T) is Psi4 1.11's DLPNO, with MP2's correction to the basis limit and ωB97M-V's solvation. The separate reactants are the cluster alone, and the etchant with its waters, each at 1 mol/L but for water, which is pure. Every method's barrier is along the path whose top is the lowest found by ωB97M-V, though it may start from a minimum beside that path, and every method's highest free energy is on that same path, which needn't be the lowest by the other methods. These calculations missed their check against measurements. ωB97M-V's barriers are 13 kJ/mol (17%) off on average for molecules in water, and order 49 of 53 clearly different pairs rightly, but its differences are about as far off as the measured ones are large. Against films' etch rates it's 27 kJ/mol (30%) off for Si, Ge and their compounds, and 44 (54%) too low for metals' oxides. It orders only 24 of 35 clear pairs of films rightly, and wrongly makes nitride faster than silica in dilute HF, and Ge slower than Si in H₂O₂."], "members": [{"member": "SiF₃–NHSiH₃", "ωB97M-V": 28.6, "PBE0-D3(BJ)": 30.1, "r²SCAN-D4": 25.8, "LC-ωPBE-D3(BJ)": 31.0, "CCSD(T)": 35.6, "ωB97M-V in C-PCM": 29.7}, {"member": "SiF₃–N(SiH₃)₂", "ωB97M-V": 42.6, "PBE0-D3(BJ)": 38.7, "r²SCAN-D4": 32.2, "LC-ωPBE-D3(BJ)": 36.3, "ωB97M-V in C-PCM": 47.1}], "agreement": {"margin": 4.0, "all methods": {"on_each_member's_sign": {"agree": 2, "disagree": 0}, "on_each_pair's_order": {"agree": 1, "disagree": 0}}, "PBE0-D3(BJ) against ωB97M-V": {"on_each_member's_sign": {"agree": 2, "disagree": 0}, "on_each_pair's_order": {"agree": 1, "disagree": 0}, "mean_difference": -1.2, "mean_absolute_difference_as_percent_of_the_mean_size": 7.6, "mean_absolute_difference_in_changes_between_members_as_percent_of_their_mean_size": 38.6}, "r²SCAN-D4 against ωB97M-V": {"on_each_member's_sign": {"agree": 2, "disagree": 0}, "on_each_pair's_order": {"agree": 1, "disagree": 0}, "mean_difference": -6.6, "mean_absolute_difference_as_percent_of_the_mean_size": 18.5, "mean_absolute_difference_in_changes_between_members_as_percent_of_their_mean_size": 54.3}, "LC-ωPBE-D3(BJ) against ωB97M-V": {"on_each_member's_sign": {"agree": 2, "disagree": 0}, "on_each_pair's_order": {"agree": 1, "disagree": 0}, "mean_difference": -1.95, "mean_absolute_difference_as_percent_of_the_mean_size": 12.2, "mean_absolute_difference_in_changes_between_members_as_percent_of_their_mean_size": 62.1}, "ωB97M-V in C-PCM against ωB97M-V": {"on_each_member's_sign": {"agree": 2, "disagree": 0}, "on_each_pair's_order": {"agree": 1, "disagree": 0}, "mean_difference": 2.8, "mean_absolute_difference_as_percent_of_the_mean_size": 7.9, "mean_absolute_difference_in_changes_between_members_as_percent_of_their_mean_size": 24.3}}}, {"quantity": "the free energy of the whole reaction with the neutral reagent, between separate molecules with no explicit water at 25 °C, in kJ/mol", "methods_and_checks": ["Each cluster is a free molecule, whose name gives the bond that breaks after a dash, or as atoms 1 and 2 of its SMILES, and one step's rate isn't a film's etch rate. The functionals' values are def2-TZVPD single points by PySCF 2.15.1, in SMD water unless another continuum is named, on B3LYP-D4's structures, which a learned potential proposed, and with B3LYP-D4's vibrations. Any CCSD(T) is Psi4 1.11's DLPNO, with MP2's correction to the basis limit and ωB97M-V's solvation. The separate reactants are the cluster alone, and the etchant with its waters, each at 1 mol/L but for water, which is pure.", "Against eight measured equilibria, ωB97M-V's net reactions are 28 kJ/mol (109%) too favourable for the four in which HF replaces a borate's OH, and 6 (47%) off on average for the rest."], "members": [{"member": "SiF₃–NHSiH₃", "ωB97M-V": -6.0, "PBE0-D3(BJ)": -4.5, "r²SCAN-D4": -9.4, "LC-ωPBE-D3(BJ)": -3.5, "CCSD(T)": -8.1, "ωB97M-V in C-PCM": -10.7}, {"member": "SiF₃–N(SiH₃)₂", "ωB97M-V": -13.8, "PBE0-D3(BJ)": -12.5, "r²SCAN-D4": -17.3, "LC-ωPBE-D3(BJ)": -10.6, "CCSD(T)": -16.5, "ωB97M-V in C-PCM": -17.0}], "agreement": {"margin": 4.0, "all methods": {"on_each_member's_sign": {"agree": 1, "disagree": 0, "too_close_to_tell": 1}, "on_each_pair's_order": {"agree": 1, "disagree": 0}}, "PBE0-D3(BJ) against ωB97M-V": {"on_each_member's_sign": {"agree": 2, "disagree": 0}, "on_each_pair's_order": {"agree": 1, "disagree": 0}, "mean_difference": 1.4, "mean_absolute_difference_as_percent_of_the_mean_size": 14.1, "mean_absolute_difference_in_changes_between_members_as_percent_of_their_mean_size": 2.6}, "r²SCAN-D4 against ωB97M-V": {"on_each_member's_sign": {"agree": 2, "disagree": 0}, "on_each_pair's_order": {"agree": 1, "disagree": 0}, "mean_difference": -3.45, "mean_absolute_difference_as_percent_of_the_mean_size": 34.8, "mean_absolute_difference_in_changes_between_members_as_percent_of_their_mean_size": 1.3}, "LC-ωPBE-D3(BJ) against ωB97M-V": {"on_each_member's_sign": {"agree": 1, "disagree": 0, "too_close_to_tell": 1}, "on_each_pair's_order": {"agree": 1, "disagree": 0}, "mean_difference": 2.85, "mean_absolute_difference_as_percent_of_the_mean_size": 28.8, "mean_absolute_difference_in_changes_between_members_as_percent_of_their_mean_size": 9.0}, "CCSD(T) against ωB97M-V": {"on_each_member's_sign": {"agree": 2, "disagree": 0}, "on_each_pair's_order": {"agree": 1, "disagree": 0}, "mean_difference": -2.4, "mean_absolute_difference_as_percent_of_the_mean_size": 24.2, "mean_absolute_difference_in_changes_between_members_as_percent_of_their_mean_size": 7.7}, "ωB97M-V in C-PCM against ωB97M-V": {"on_each_member's_sign": {"agree": 2, "disagree": 0}, "on_each_pair's_order": {"agree": 1, "disagree": 0}, "mean_difference": -3.95, "mean_absolute_difference_as_percent_of_the_mean_size": 39.9, "mean_absolute_difference_in_changes_between_members_as_percent_of_their_mean_size": 19.2}}}]}